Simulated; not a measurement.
{"formula": "Ag2Zn", "space_group": "P-62m", "property": "relaxed structure and formation energy", "method": {"name": "r²SCAN", "program": "dft", "known_error": "On alloys and other crystals with few anions or none in our tests, it missed measured formation enthalpies by 0.05 eV per atom and volumes by 1.5% on average. Its competing phases and elements may have used any of our builds. Put on one zero, their energies agreed within 0.13 meV per atom in nine of ten, but about one magnetic run in fifty ended in another state."}, "notes": ["A learned potential took the relaxation's first steps, and DFT finished it. No distortion of lower symmetry was looked for, except any that an order of spins or orbitals brings, so the crystal may be unstable against one.", "The hull is built from a list of measured and predicted phases of these elements, in the same method. Most of those were relaxed by a learned potential and then loosely by DFT, which in a few left the potential's cell as it was.", "In our tests the cohesive energies of 22 transition metals missed by 0.4 eV per atom on average, and a compound carries its elements' errors in proportion.", "The states at the Fermi level are averaged over about 0.1 eV.", "A label such as Ag1 counts that element's sites, in the structure's order.", "The formation energy is relative to fcc Ag and hcp Zn."], "structure": {"cell": {"a": 7.497, "c": 2.985}, "sites": [["Ag", "3f", 0.371, 0, 0], ["Ag", "3g", 0.7048, 0, 0.5], ["Zn", "1a", 0, 0, 0], ["Zn", "2d", "1/3", "2/3", 0.5]], "relaxed_in": "r²SCAN", "before_relaxation": {"source": "a calculated one from the Alexandria database", "space_group": "P-62m", "cell": {"a": 7.728, "c": 2.91}, "sites": [["Ag", "3f", 0.3655, 0, 0], ["Ag", "3g", 0.6991, 0, 0.5], ["Zn", "1a", 0, 0, 0], ["Zn", "2d", "1/3", "2/3", 0.5]]}}, "values": {"formation_energy_eV_per_atom": -0.042, "energy_above_hull_meV_per_atom": 0, "cohesive_energy_eV_per_atom": 2.45, "band_gap_eV": 0.0, "states_at_fermi_level_per_eV_per_atom": 0.26, "unenhanced_sommerfeld_coefficient_mJ_per_K2_per_mol_of_atoms": 0.61, "density_g_per_cm3": 9.64, "volume_Å3_per_atom": 16.14, "magnetic_order": "none", "dimensions_of_bonding": 3, "is_polar": false, "nearest_neighbours_Å": {"Ag–Zn": 2.65}, "neighbours": {"Ag1": "5 Zn (1 at 2.78 and 4 at 2.80 Å) and 8 Ag (2 at 2.91, 4 at 2.95 and 2 at 2.98 Å)", "Ag2": "4 Zn (2 at 2.65 and 2 at 2.67 Å) and 8 Ag (2 at 2.91, 4 at 2.95 and 2 at 2.98 Å) [anticuboctahedron]", "Zn1": "9 Ag (6 at 2.67 and 3 at 2.78 Å) and 2 Zn at 2.98 Å", "Zn2": "9 Ag (3 at 2.65 and 6 at 2.80 Å) and 2 Zn at 2.98 Å"}, "lowest_mixture_of_other_formulas": [{"formula": "Ag6Zn7", "space_group": "R-3m", "share_of_atoms": 0.619, "formation_energy_eV_per_atom": -0.052, "structure_is_from": "Alexandria"}, {"formula": "Ag", "share_of_atoms": 0.381}], "energy_above_that_mixture_meV_per_atom": -10}, "notes_on_the_results": {"notes": ["Only estimates put some other structures of this formula higher, so one may still be lower. They rest partly on a stored DFT result in the DFT code's r²SCAN, and partly on structures that a learned potential relaxed, and DFT didn't. The nearest are in space groups Immm, Cmcm and C2/c, and are estimated to lie about 20, 25 and 25 meV per atom higher.", "The relaxed crystal is itself among the listed phases, one from Alexandria.", "No lower state came from starting with parallel spins."]}, "run_times": {"relaxation_and_ground_state": ["The learned potential PET-MAD, first guess at the structure, which DFT may not use (9 atoms): 13 s on 4 vCPUs (Intel Xeon).", "r²SCAN single point, 5 runs (9 atoms): from 11 s (72 k-points, spin-polarised) to 28 s (833 k-points) on 4 vCPUs, summing to 93 s.", "r²SCAN relaxation (9 atoms, 325 k-points, 7 steps): 28 s on 4 vCPUs (AMD EPYC).", "r²SCAN relaxation (9 atoms, 833 k-points, 8 steps): 18 s on 16 vCPUs (AMD EPYC).", "r²SCAN single point with band energies (9 atoms, 351 k-points, bands at 156 k-points): 14 s on 16 vCPUs (AMD EPYC).", "Together these used 17 vCPU-minutes."]}}